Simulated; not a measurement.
{"formula": "Zr3Te4S2", "space_group": "P3m1", "property": "plasma frequency and Fermi velocity", "method": {"name": "r²SCAN+rVV10", "program": "The DFT code and BoltzTraP2 26.3.1", "known_error": "In our tests on 28 metals, its plasma frequencies missed the measured ones by 13% in the median and were mostly too high, most of all in the magnets Fe and FeSn, at 1.7 and 2.6 times the measured."}, "notes": ["BoltzTraP2 interpolated the bands from 231 irreducible k-points. The sums over the Fermi surface are at 300 K, without spin–orbit coupling. The plasma frequency is Drude's, unscreened. All electrons are taken to have one mean free path λ, which isn't calculated. Correlations that make electrons heavier are left out."], "caution": "Some of these results are doubtful; see the notes after them.", "values": {"plasma_frequency_eV": 1.55, "rms_fermi_velocity_1e5_m_per_s": 4.68, "resistivity_times_mean_free_path_1e-16_ohm_m2": 106, "lowest_plasma_frequency_eV": 0.12, "highest_plasma_frequency_eV": 1.9, "resistivity_times_mean_free_path_along_best_axis_1e-16_ohm_m2": 70.6, "resistivity_times_mean_free_path_along_worst_axis_1e-16_ohm_m2": null}, "structure": {"cell": {"a": 3.878, "c": 19.511}, "sites": [["Zr", "1a", 0, 0, 0], ["Zr", "1a", 0, 0, 0.3197], ["Zr", "1a", 0, 0, 0.6762], ["Te", "1b", "1/3", "2/3", 0.2262], ["Te", "1b", "1/3", "2/3", 0.58], ["Te", "1b", "1/3", "2/3", 0.9038], ["Te", "1c", "2/3", "1/3", 0.413], ["S", "1c", "2/3", "1/3", 0.0648], ["S", "1c", "2/3", "1/3", 0.7409]], "relaxed_in": "r²SCAN+rVV10", "starting_structure": "a calculated one, made by putting other elements into a structure from the Materials Project or the Crystallography Open Database and relaxing it with the learned potential PET-OMat"}, "ground_state": {"method": "r²SCAN+rVV10", "program": "dft", "energy_above_hull_meV_per_atom": 13, "magnetic_order": "none"}, "notes_on_the_results": {"notes": ["The plasma frequency is 1.90 eV in the ab plane and 0.12 along c, with a root mean square of 1.55. On their own k-mesh, these sums have 0.12 states per eV and atom at the Fermi level.", "The resistivity times λ is 70.6 × 10⁻¹⁶ Ω m² in the ab plane and 11000 along c, with a harmonic mean of 106. A product of over 999 isn't given as a value, since it is only rough, and the k-mesh's noise can make it far too low.", "A plasma frequency under 0.2 eV may be mostly the k-mesh's noise.", "The remaining notes are on the crystal's structure and ground state.", "The crystal's relaxation moved far from the starting structure."]}, "run_times": {"this_property": ["r²SCAN+rVV10 single point with band energies, 5 runs (9 atoms, 200 k-points): from 8 s (bands at 38 k-points) to 24 s (bands at 320 k-points) on 16 vCPUs (AMD EPYC), summing to 82 s.", "BoltzTraP2, band interpolation and Boltzmann transport, 3 runs (9 atoms, 9 bands): from 4 s (38 irreducible k-points) to 4 s (231 irreducible k-points) on 4 vCPUs (AMD EPYC), summing to 12 s.", "Together these used 23 vCPU-minutes."]}}